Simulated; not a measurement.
{"formula": "CdSnSbP", "space_group": "I2_12_12_1", "property": "Seebeck coefficient against doping and temperature", "of": {"carriers": "electrons"}, "method": {"name": "Boltzmann equation at a constant relaxation time, on r²SCAN's bands with spin–orbit coupling and without rVV10", "program": "The DFT code and BoltzTraP2 26.3.1", "known_error": "In our tests on six undoped semimetals at 300 K, it had the wrong sign in four, and missed the measured coefficients by 9 to 177 μV/K. In later tests with the DFT code on ScAs and WSi₂, whose bands overlap by over 1 eV, it had the right signs, and missed their small coefficients by up to 7 μV/K. In our tests on 18 doped crystals with gaps under 1 eV in r²SCAN, it missed 76 measured coefficients by 24 μV/K in the median, and nine in ten by under 100."}, "notes": ["BoltzTraP2 interpolated the bands from 111 k-points that symmetry leaves distinct, and misses further points near the edges by about 4 meV.", "The undoped values hang on the gap, and the coefficient above all on the assumption that electrons and holes have the same relaxation time.", "Each mass is that of one parabolic band with as many electrons and the same conductivity or Seebeck coefficient. Those are of the electrons alone, and count the undoped crystal's own among them.", "The values without an axis are for grains of all orientations side by side.", "While one sign of carrier conducts, the coefficient depends on how the relaxation time changes with energy, and not on its length. The second set of values has scattering in proportion to the density of states, which in doped crystals missed measurements by more, nearly always falling short, and sometimes had the wrong sign.", "Doping only moves the Fermi level in the static crystal's bands, which is crude at 10²¹ per cm³. Phonon drag and polarons are left out, and whether the crystal can be so doped or so heated isn't calculated."], "caution": "Some of these results are doubtful; see the notes after them.", "structure": {"cell": {"a": 6.127, "b": 6.263, "c": 12.296}, "sites": [["Cd", "4c", 0, 0.25, 0.1033], ["Sn", "4c", 0, 0.25, 0.6174], ["Sb", "4a", 0.2354, 0, 0.25], ["P", "4b", 0.25, 0.516, 0]], "relaxed_in": "r²SCAN+rVV10", "starting_structure": "a calculated one from the Open Quantum Materials Database"}, "values": {"net_doping_per_cm3": [1e+18, 1e+19, 1e+20, 1e+21], "seebeck_coefficient_microvolt_per_K": {"300 K": [-85, -47, null, null], "600 K": [-86, -108, -92, null], "900 K": [-82, -138, -131, null]}, "seebeck_coefficient_with_scattering_by_density_of_states_microvolt_per_K": {"300 K": [-13, 7, null, null], "600 K": [-27, 13, 20, null], "900 K": [-24, -1, 34, null]}, "seebeck_coefficient_by_axis_microvolt_per_K": {"a": {"300 K": [-79, -46, null, null], "600 K": [-81, -102, -91, null], "900 K": [-76, -131, -130, null]}, "b": {"300 K": [-82, -48, null, null], "600 K": [-81, -112, -100, null], "900 K": [-77, -143, -140, null]}, "c": {"300 K": [-95, -48, null, null], "600 K": [-96, -110, -86, null], "900 K": [-94, -141, -122, null]}}, "conductivity_over_relaxation_time_1e18_per_ohm_m_s": {"300 K": [0.59, 2.6, null, null], "600 K": [0.95, 2.4, 12, null], "900 K": [1.8, 2.6, 12, null]}, "conductivity_over_relaxation_time_by_axis_1e18_per_ohm_m_s": {"a": {"300 K": [0.69, 2.8, null, null], "600 K": [1.1, 2.6, 13, null], "900 K": [2.0, 2.7, 12, null]}, "b": {"300 K": [0.54, 2.4, null, null], "600 K": [0.87, 2.2, 12, null], "900 K": [1.7, 2.4, 12, null]}, "c": {"300 K": [0.52, 2.7, null, null], "600 K": [0.91, 2.5, 12, null], "900 K": [1.8, 2.6, 11, null]}}, "undoped_seebeck_coefficient_microvolt_per_K": {"300 K": -75, "600 K": -65, "900 K": -72}, "undoped_seebeck_coefficient_with_scattering_by_density_of_states_microvolt_per_K": {"300 K": -65, "600 K": -37, "900 K": -27}, "undoped_seebeck_coefficient_by_axis_microvolt_per_K": {"a": {"300 K": -76, "600 K": -62, "900 K": -66}, "b": {"300 K": -76, "600 K": -58, "900 K": -66}, "c": {"300 K": -72, "600 K": -76, "900 K": -85}}, "undoped_conductivity_over_relaxation_time_1e18_per_ohm_m_s": {"300 K": 0.27, "600 K": 0.85, "900 K": 1.8}, "undoped_conductivity_over_relaxation_time_by_axis_1e18_per_ohm_m_s": {"a": {"300 K": 0.32, "600 K": 0.95, "900 K": 1.9}, "b": {"300 K": 0.25, "600 K": 0.78, "900 K": 1.7}, "c": {"300 K": 0.23, "600 K": 0.81, "900 K": 1.7}}, "undoped_carriers_of_each_sign_per_cm3": {"300 K": 3.2e+17, "600 K": 1.9e+18, "900 K": 6.3e+18}, "fermi_level_above_the_conduction_band_bottom_eV": {"300 K": [0.11, 0.29, null, null], "600 K": [0.12, 0.26, 0.5, null], "900 K": [0.16, 0.22, 0.46, null]}, "conductivity_mass_in_electron_masses": {"300 K": [0.05, 0.11, null, null], "600 K": [0.077, 0.12, 0.23, null], "900 K": [0.13, 0.15, 0.24, null]}, "seebeck_mass_in_electron_masses": {"300 K": [0.032, 0.074, null, null], "600 K": [0.051, 0.094, 0.35, null], "900 K": [0.11, 0.14, 0.37, null]}, "highest_power_factor_over_relaxation_time_1e10_W_per_m_K2_s": {"300 K": 3.0, "600 K": 11, "900 K": 22}, "doping_at_that_power_factor_per_cm3": {"300 K": 8e+19, "600 K": 1e+20, "900 K": 1e+20}, "seebeck_coefficient_at_that_power_factor_microvolt_per_K": {"300 K": -52, "600 K": -92, "900 K": -124}, "with_a_coefficient_of_at_least_100_microvolt_per_K": {"highest_power_factor_over_relaxation_time_1e10_W_per_m_K2_s": {"600 K": 9.3}, "doping_at_that_power_factor_per_cm3": {"600 K": 7e+19}, "seebeck_coefficient_at_that_power_factor_microvolt_per_K": {"600 K": -100}}, "gap_of_these_bands_eV": 0.01}, "ground_state": {"method": "r²SCAN+rVV10", "program": "dft", "energy_above_hull_meV_per_atom": 44, "magnetic_order": "none"}, "notes_on_the_results": {"notes": ["The undoped crystal's own electrons and holes change the coefficient by 10 μV/K or more up to 10¹⁸ per cm³ at 600 K and up to 10¹⁹ at 900 K, and the second set's often at heavier doping and lower temperature too. Those values hang on the gap, and on giving electrons and holes the same relaxation time. r²SCAN usually makes a gap too narrow. HSE06 gives these bands a gap of 0.28 eV.", "The bands have a gap of 0.01 eV, against a gap of 0.10 eV without spin–orbit coupling. A narrow gap or an overlap can change much with the method, and these results with it.", "Within 0.3 eV of their bottom, the conduction bands have minima at Γ (one valley).", "A null Seebeck coefficient at one doping is where the Fermi level would lie over 0.5 eV beyond the gap, which wasn't calculated.", "The highest power factor is sought among the dopings of 10¹⁷ to 10²¹ per cm³ that give the coefficient the carriers' own sign, and leave the Fermi level within 0.5 eV of the gap. At 300, 600 and 900 K it is still rising at one of those limits. At 300 and 600 K its coefficient is under 100 μV/K in size, so the carriers' own conduction of heat would leave a poor thermoelectric.", "The remaining notes are on the crystal's structure and ground state.", "In r²SCAN+rVV10, a gap as narrow as this crystal's is often half the real one, or less."]}, "run_times": {"this_property": ["r²SCAN single point, 2 runs (8 atoms): 5 s (36 k-points) and 18 s (180 k-points) on 4 vCPUs (AMD EPYC).", "r²SCAN single point with band energies, 3 runs (8 atoms, 96 k-points): from 7 s (bands at 4 k-points) to 32 s (bands at 95 k-points) on 4 vCPUs (AMD EPYC), summing to 49 s.", "r²SCAN+SOC single point with band energies, 4 runs (8 atoms, 75 k-points): from 11 s (bands at 4 k-points) to 26 s (bands at 70 k-points) on 16 vCPUs (AMD EPYC), summing to 75 s.", "BoltzTraP2, band interpolation and Boltzmann transport (8 atoms, 10 bands, 111 irreducible k-points): 17 s on 4 vCPUs (AMD EPYC).", "BoltzTraP2, band interpolation and search for valleys (8 atoms, 10 bands, 111 irreducible k-points): 14 s on 4 vCPUs (AMD EPYC).", "Together these used 27 vCPU-minutes."]}}